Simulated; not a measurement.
{"formula": "La3Zn8", "space_group": "Immm", "property": "plasma frequency and Fermi velocity", "method": {"name": "r²SCAN", "program": "The DFT code and BoltzTraP2 26.3.1", "known_error": "In our tests on 28 metals, its plasma frequencies missed the measured ones by 13% in the median and were mostly too high, most of all in the magnets Fe and FeSn, at 1.7 and 2.6 times the measured."}, "notes": ["BoltzTraP2 interpolated the bands from 1056 irreducible k-points. The sums over the Fermi surface are at 300 K, without spin–orbit coupling. The plasma frequency is Drude's, unscreened. All electrons are taken to have one mean free path λ, which isn't calculated. Correlations that make electrons heavier are left out.", "These are the figures of the magnetic order that is given, and can change much with that order."], "caution": "The crystal's structure or ground state is in some doubt; see the notes after the results.", "values": {"plasma_frequency_eV": 3.86, "rms_fermi_velocity_1e5_m_per_s": 4.05, "resistivity_times_mean_free_path_1e-16_ohm_m2": 14.3, "lowest_plasma_frequency_eV": 3.04, "highest_plasma_frequency_eV": 4.46, "resistivity_times_mean_free_path_along_best_axis_1e-16_ohm_m2": 10.0, "resistivity_times_mean_free_path_along_worst_axis_1e-16_ohm_m2": 25.6, "spin_polarisation_of_current_percent": 2}, "structure": {"cell": {"a": 4.194, "b": 4.397, "c": 25.897}, "sites": [["La", "2a", 0, 0, 0], ["La", "4j", 0.5, 0, 0.3482], ["Zn", "4i", 0, 0, 0.2508], ["Zn", "4i", 0, 0, 0.45], ["Zn", "4j", 0.5, 0, 0.0988], ["Zn", "4j", 0.5, 0, 0.1966]], "relaxed_in": "r²SCAN", "starting_structure": "a calculated one from the Alexandria database"}, "ground_state": {"method": "r²SCAN", "program": "dft", "energy_above_hull_meV_per_atom": 27, "magnetic_order": "ferromagnetic", "kind_of_order_is_decided_in_this_method": false}, "notes_on_the_results": {"notes": ["The plasma frequency is 4.46 eV along a, 3.95 along b and 3.04 along c, with a root mean square of 3.86.", "The resistivity times λ is 10.0 × 10⁻¹⁶ Ω m² along a, 14.1 along b and 25.6 along c, with a harmonic mean of 14.3.", "The mean plasma frequency is 2.76 eV for the majority spin and 2.70 eV for the minority spin, which add in squares. In these sums the two spins have 0.39 and 0.37 states per eV and atom, with root-mean-square velocities of 4.04 and 4.07 × 10⁵ m/s. With one relaxation time, the current's spin polarisation is 2%, in favour of the majority spin.", "The remaining notes are on the crystal's structure and ground state.", "The magnetic order is undecided, since the lowest states are too close to rank with confidence. DFT often gives a metal weak moments that the real one lacks, so this one's may not be real."]}, "run_times": {"this_property": ["r²SCAN single point with band energies, 8 runs (11 atoms, 400 k-points, spin-polarised): from 27 s (bands at 75 k-points) to 66 s (bands at 410 k-points) on 16 vCPUs (AMD EPYC), summing to 6.5 min.", "BoltzTraP2, band interpolation and Boltzmann transport, 4 runs (11 atoms): from 7 s (19 bands, 75 irreducible k-points) to 16 s (20 bands, 1,056 irreducible k-points) on 4 vCPUs (AMD EPYC), summing to 39 s.", "Together these used 1.8 vCPU-hours."]}}